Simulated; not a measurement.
{"title": "Further dissociation, on bare TiN(100): first TiCl₄ dissociates at its bond to Cl; and in this step the fragment gives Cl to the face", "sort": "further dissociation", "process": "Steps of this sort occur in chemical vapour and atomic layer deposition. These molecules and this surface are one of many combinations that were calculated for comparison, and need not be a working process.", "equation": "TiCl₃* → TiCl₂* + Cl*", "notation": "A star marks what is bound to the surface.", "surface": "bare TiN(100), carrying the product of TiCl₄ → TiCl₃* + Cl*. Its Ti atom is bonded to one N of the face's own", "molecules": ["TiCl₄, titanium tetrachloride"], "series": [{"series": "on several surfaces: first TiCl₄ dissociates at its bond to Cl; and in this step the fragment gives Cl to the face", "what_changes": "the surface", "here": "bare TiN(100)"}, {"series": "on bare TiN(100): first MCl₄ dissociates at its bond to Cl; and in this step the fragment gives Cl to the face", "what_changes": "the central atom M", "here": "Ti"}, {"series": "on bare TiN(100): first TiL₄ dissociates at its bond to L; and in this step the fragment gives L to the face", "what_changes": "the ligand L", "here": "Cl"}, {"series": "on bare TiN(100): TiCl₄ loses one Cl after another, the first as it arrives from the gas", "what_changes": "the number of ligands already lost", "here": 1}], "method": {"slab": "The slab was cut from the bulk crystal, with 4 atomic layers. The lowest 2 are held at the bulk's places. The cell has r²SCAN+rVV10's own lattice constants. For this record DFT relaxed all but the 52 held atoms of the slab's 109 (Ti₅₃N₅₂Cl₄), in a periodic cell of 10.77 by 10.77 Å at 90° (1.16 nm²) that is 22.5 Å high.", "dft": "Plane-wave PAW DFT in our DFT code, with a cutoff of 510 eV (around which the plane waves fade out), a 3×3 mesh of k-points centred on Γ, Gaussian smearing of 0.2 eV and a dipole correction. Structures were converged on r²SCAN+rVV10's own forces, to 0.03 eV/Å unless a doubt says otherwise, by our optimiser, in which a learned potential only chooses the next point. Each energy is then a single point with a search for lower electronic states, magnetic ones included. The values in rev-vdW-DF2 and RPBE are such single points on r²SCAN+rVV10's structures, and not those methods' own minima or saddles. RPBE has no dispersion term, so can put a state that dispersion binds, as it does a large adsorbed molecule, far too high.", "search": "Paths were searched with the potential PET-MAD (PET-MAD-S 1.6, learned from r²SCAN without spin), with D3(BJ) added. From 9 choices of reacting atoms it relaxed 195 poses with the bonds half made, tried to climb from 10 of them to saddles, and drove the bonds from 20 other starts, and found 26 paths, repeats included. The choices were of these sorts: towards a Ti atom bonded to one Cl and five N; towards a Ti atom bonded to five N. A second learned potential made 133 further searches for saddles. 7 of the lowest paths were then tried in DFT. The record gives one that runs downhill from the gas if there is one, and otherwise the lowest, preferring those without side reactions. Each saddle has a negative curvature in DFT, and was followed down on both sides. A lower path, or another reaction altogether, may exist.", "zero_point_terms": "They are harmonic, from the vibrations of 12 atoms at and around the reacting bonds, with all the others held. Each is for r²SCAN+rVV10's own states, and needn't suit a method whose value is between others.", "warnings": "The optimiser's points go through the program's interface for dynamics, which can warn of a trajectory's energy whenever the search jumps to an unrelated structure. A real change of electronic state at a given structure shows against its single point, and is then listed as a doubt."}, "known_errors": ["This sort of step hasn't been checked against measurements. Where 17 of our saddles' energies from the gas were set against experiments, mostly for small molecules on silicon and metals, r²SCAN+rVV10 was off by 0.38 eV on average (70% of their mean size), and too low in 16. On the same structures the error was 0.30 eV (55%) in rev-vdW-DF2, 0.28 eV (51%) in RPBE.", "In 97 random steps of this kind, searched with one potential, a second search with twice the tries found a path more than 0.1 eV lower, or one with no barrier, in 16, where barriers averaged 0.9 eV. Three slower ones hadn't ended, and neither search can find a mechanism that wasn't among its routes.", "On our structures, mostly of non-metals, VASP's single points repeated 133 of r²SCAN+rVV10's barriers to 0.008 eV on average (1% of their mean size), and 159 reaction energies to 0.012 eV (1%). A finer k-mesh moved such values by under 0.01 eV on average (under 1%), and by 0.17 eV at most.", "Reactions weren't tested so.", "Energies are electronic ones, extrapolated to no smearing, with no zero-point, thermal or entropy terms and no spin–orbit coupling. They hold for this slab and coverage, and the slab's size wasn't varied for this case."], "reacting_bonds": {"site_and_mechanism": "towards a Ti atom bonded to five N", "bonds_to_break": ["Ti105–Cl108"], "pairs_that_the_search_drew_together": ["Cl108–Ti85"]}, "outcome": "One saddle was found on the path.", "values": [{"quantity": "barrier", "definition": "The energy of the saddle less that of the surface before the step.", "eV": {"r²SCAN+rVV10": 1.06, "rev-vdW-DF2": 1.1, "RPBE": 1.09}, "agreement": "The slab's 2 methods with dispersion span 0.04 eV, or 4% of r²SCAN+rVV10's value.", "zero_point_term_to_add_eV": {"r²SCAN+rVV10": -0.01}}, {"quantity": "reverse barrier", "definition": "The energy of the saddle less that of the path's end.", "eV": {"r²SCAN+rVV10": 0.16, "rev-vdW-DF2": 0.19, "RPBE": 0.22}, "agreement": "The slab's 2 methods with dispersion span 0.03 eV, or 19% of r²SCAN+rVV10's value.", "zero_point_term_to_add_eV": {"r²SCAN+rVV10": 0.0}}, {"quantity": "reaction energy", "definition": "The energy of the path's end less that of the surface before the step. It's negative where the step releases energy. The product is the minimum in which this path ends, and may not be the lowest.", "eV": {"r²SCAN+rVV10": 0.9, "rev-vdW-DF2": 0.91, "RPBE": 0.87}, "agreement": "The slab's 2 methods with dispersion agree on the sign, and span 0.01 eV, or 1% of r²SCAN+rVV10's value. RPBE, without dispersion, has the same sign as r²SCAN+rVV10.", "zero_point_term_to_add_eV": {"r²SCAN+rVV10": -0.01}}, {"quantity": "reaction energy to the lowest product found", "definition": "The same equation's energy, to the lowest product of a separate search over sites and conformers, which a learned potential proposed and DFT relaxed. No path to that product was calculated. This case's series take this value. Its route or site, before it relaxed: towards a Ti atom bonded to five N. In it Ti79 is bonded to N102, N101, N92, N104, N66 and Cl109; Ti105 is bonded to N100, Cl107 and Cl108; Cl109 is bonded to Ti79.", "eV": {"r²SCAN+rVV10": 0.71, "rev-vdW-DF2": 0.72, "RPBE": 0.64}, "agreement": "The slab's 2 methods with dispersion agree on the sign, and span 0.01 eV, or 1% of r²SCAN+rVV10's value. RPBE, without dispersion, has the same sign as r²SCAN+rVV10."}], "rate_constants": {"about": "log₁₀ of rates in s⁻¹ over one saddle at one site, by harmonic transition-state theory. Each takes its method's energies, and r²SCAN+rVV10's quantum vibrations of the atoms that the zero-point terms cover, with those under 50 cm⁻¹ raised to that. The spread is that of the methods with dispersion. It isn't the whole error, since tunnelling, other paths, anharmonic motion and the other atoms' entropy are left out. None is given where a barrier is too low for the theory, or from a molecule that the method binds by under 3kT. They haven't been checked against measurements, and aren't rates of growth or etching.", "tables": [{"of": "From the surface before the step over the saddle.", "rates": [{"celsius": 100, "log10_per_second": {"r²SCAN+rVV10": -1.5, "rev-vdW-DF2": -2.1, "RPBE": -2.0}, "spread_in_decades": 0.6}, {"celsius": 200, "log10_per_second": {"r²SCAN+rVV10": 1.5, "rev-vdW-DF2": 1.0, "RPBE": 1.1}, "spread_in_decades": 0.5}, {"celsius": 300, "log10_per_second": {"r²SCAN+rVV10": 3.5, "rev-vdW-DF2": 3.1, "RPBE": 3.2}, "spread_in_decades": 0.4}, {"celsius": 400, "log10_per_second": {"r²SCAN+rVV10": 4.8, "rev-vdW-DF2": 4.5, "RPBE": 4.6}, "spread_in_decades": 0.3}]}, {"of": "Backwards from the path's end over the saddle.", "rates": [{"celsius": 100, "log10_per_second": {"r²SCAN+rVV10": 10.1, "rev-vdW-DF2": 9.6, "RPBE": 9.2}, "spread_in_decades": 0.5}, {"celsius": 200, "log10_per_second": {"r²SCAN+rVV10": 10.5, "rev-vdW-DF2": 10.2, "RPBE": 9.8}, "spread_in_decades": 0.3}, {"celsius": 300, "log10_per_second": {"r²SCAN+rVV10": 10.8, "rev-vdW-DF2": 10.5, "RPBE": 10.3}, "spread_in_decades": 0.3}, {"celsius": 400, "log10_per_second": {"r²SCAN+rVV10": 11.0, "rev-vdW-DF2": 10.8, "RPBE": 10.6}, "spread_in_decades": 0.2}]}]}, "states": {"about": "All of these are r²SCAN+rVV10's, unless a key names another method. An atom's number is its place in the cell, and a bonded neighbour is any atom within about 1.3 times the sum of the covalent radii, which at a saddle can be a mere contact. Energies count from the surface before the step, with any arriving gas far away. An imaginary wavenumber is from DFT's curvature along a direction that the optimiser's model gave, so its size is a lower limit. Atoms' moments are Hirshfeld's. A d band's centre is taken from 10 eV below the Fermi level to 5 eV above. The dipole is the whole cell's, and is positive where its positive end is on top.", "in_order": [{"state": "the surface before the step", "is": "a minimum", "energy_eV": 0.0, "lengths_Å": {"Ti105–Cl108": 2.31, "Cl108–Ti85": 3.81}, "bonded_neighbours_Å": {"Ti85": "N72 2.00, N93 2.10, N97 2.11, N98 2.11, N99 2.12", "Ti105": "N103 1.96, Cl108 2.31, Cl107 2.32, Cl109 2.33", "Cl108": "Ti105 2.31, Ti90 2.57"}, "bader_charges_e": {"Ti85": 1.86, "Ti105": 1.65, "Cl108": -0.66}, "moments_muB": {"cell": 0.8, "Ti85": 0.0, "Ti105": 0.69, "Cl108": 0.04}, "work_function_eV": 4.24, "d_band_centres_from_the_fermi_level_eV": {"Ti85": 0.6, "Ti105": 0.34}, "dipole_e_Å": -1.11}, {"state": "the path's start", "is": "a minimum", "energy_eV": -0.01, "lengths_Å": {"Ti105–Cl108": 2.35, "Cl108–Ti85": 3.83}}, {"state": "the saddle", "is": "a saddle", "energy_eV": 1.06, "lengths_Å": {"Ti105–Cl108": 3.6, "Cl108–Ti85": 2.48}, "imaginary_wavenumber_per_cm": 80, "bonded_neighbours_Å": {"Ti85": "N93 2.12, N97 2.12, N72 2.14, N98 2.14, N99 2.15, Cl108 2.48", "Ti105": "N103 1.93, Cl107 2.30, Cl109 2.31", "Cl108": "Ti85 2.48"}, "bader_charges_e": {"Ti85": 1.92, "Ti105": 1.45, "Cl108": -0.7}, "moments_muB": {"cell": 1.0, "Ti85": -0.01, "Ti105": 0.97, "Cl108": 0.02}, "work_function_eV": 4.33, "dipole_e_Å": -1.16}, {"state": "the path's end", "is": "a minimum", "energy_eV": 0.9, "lengths_Å": {"Ti105–Cl108": 4.64, "Cl108–Ti85": 2.31}, "bonded_neighbours_Å": {"Ti85": "N93 2.12, N97 2.12, N98 2.13, N99 2.15, N72 2.22, Cl108 2.31", "Ti105": "N103 1.92, Cl107 2.29, Cl109 2.30", "Cl108": "Ti85 2.31"}, "bader_charges_e": {"Ti85": 1.97, "Ti105": 1.42, "Cl108": -0.66}, "moments_muB": {"cell": 0.98, "Ti85": 0.0, "Ti105": 0.97, "Cl108": 0.0}, "work_function_eV": 4.38, "dipole_e_Å": -1.19, "other_bonds_since_the_reactants": "Ti90–Cl108 parted"}]}, "structures": {"about": "Positions in Å of the reacting groups and the atoms that hold them, with the vacuum along +z. The slab is periodic in its plane, so two bonded atoms may be printed a cell apart. The minima and saddles are r²SCAN+rVV10's.", "the path's start": "N72 4.15 0.83 10.24; Ti85 4.13 0.81 12.24; Ti90 5.73 3.30 12.38; N93 2.08 0.40 12.34; N97 4.55 -1.25 12.38; N98 6.20 1.22 12.34; N99 3.69 2.89 12.30; N103 7.88 3.73 12.46; Ti105 7.67 3.68 14.39; Cl107 8.49 1.56 14.89; Cl108 5.42 3.24 14.91; Cl109 7.64 5.96 14.91", "the saddle": "N72 4.15 0.83 10.28; Ti85 4.15 0.84 12.41; Ti90 5.72 3.26 12.34; N93 2.08 0.41 12.37; N97 4.56 -1.24 12.39; N98 6.26 1.20 12.24; N99 3.68 2.93 12.28; N103 7.86 3.71 12.44; Ti105 7.78 3.64 14.36; Cl107 8.43 1.50 14.90; Cl108 4.81 1.64 14.67; Cl109 7.43 5.85 14.96", "the path's end": "N72 4.14 0.83 10.27; Ti85 4.14 0.80 12.49; Ti90 5.73 3.30 12.28; N93 2.07 0.40 12.35; N97 4.55 -1.27 12.32; N98 6.22 1.23 12.30; N99 3.72 2.90 12.35; N103 7.87 3.73 12.42; Ti105 7.88 3.70 14.35; Cl107 8.30 1.52 14.92; Cl108 4.36 0.71 14.79; Cl109 7.45 5.88 14.96"}, "run_times": ["search for the lowest product with the learned potential PET-MAD and D3(BJ), 2 runs (109 atoms): 288 to 375 s each on 16 vCPUs (AMD EPYC).", "first guesses at the step's saddles with the learned potential PET-MAD and D3(BJ), 2 runs (109 atoms): 252 to 304 s each on 16 vCPUs (AMD EPYC, Intel Xeon).", "relaxations with a learned potential, and not DFT, 2 runs (109 atoms): 29 to 43 s each on one shared H100.", "checks of the proposed structures with the learned potential PET-MAD and D3(BJ), 3 runs (109 atoms): 18 to 68 s each on 8 vCPUs (AMD EPYC).", "r²SCAN+rVV10 relaxation in our DFT code, with the learned potential PET-MAD choosing the steps, 5 runs (104 to 109 atoms): 134 to 242 s each on 16 vCPUs (AMD EPYC, Intel Xeon).", "r²SCAN+rVV10 single point in our DFT code, with a search for lower electronic states, 5 runs (104 to 109 atoms): 756 to 1,482 s each on 16 vCPUs (AMD EPYC, Intel Xeon).", "r²SCAN+rVV10 relaxation of a molecule in our DFT code, with the learned potential PET-MAD choosing the steps (5 atoms): 15 s on 8 vCPUs (AMD EPYC).", "r²SCAN+rVV10 single point of a molecule in our DFT code, with a search for lower electronic states (5 atoms): 28 s on 8 vCPUs (AMD EPYC).", "r²SCAN+rVV10 relaxation in our DFT code, with the learned potential PET-MAD choosing the steps, 5 runs (109 atoms): 454 to 1,834 s each on 32 vCPUs (AMD EPYC, Intel Xeon).", "r²SCAN+rVV10 single point in our DFT code, with a search for lower electronic states, 8 runs (109 atoms): 369 to 1,606 s each on 32 vCPUs (AMD EPYC, AMD EPYC 9755, Intel Xeon).", "search for the step's paths with the learned potential PET-MAD and D3(BJ) (109 atoms): 2,037 s on 16 vCPUs (AMD EPYC).", "searches for saddles and their ends with a learned potential, and not DFT, 3 runs (109 atoms): 3 to 128 s each on one shared H100.", "turning groups about their bonds, with no energies: 2 s on 4 vCPUs (AMD EPYC).", "r²SCAN+rVV10 search for saddles and their ends in our DFT code, with the learned potential PET-MAD choosing the steps (109 atoms): 5,977 s on 32 vCPUs (AMD EPYC).", "rev-vdW-DF2 single point in our DFT code, with a search for lower electronic states (109 atoms): 791 s on 16 vCPUs (Intel Xeon).", "RPBE single point in our DFT code, with a search for lower electronic states (109 atoms): 374 s on 16 vCPUs (AMD EPYC).", "rev-vdW-DF2 single point in our DFT code, with a search for lower electronic states (109 atoms): 231 s on 32 vCPUs (AMD EPYC).", "RPBE single point in our DFT code, with a search for lower electronic states (109 atoms): 244 s on 32 vCPUs (AMD EPYC).", "rev-vdW-DF2 single points on 2 structures in our DFT code, with a search for lower electronic states (109 atoms): 472 s on 32 vCPUs (AMD EPYC).", "RPBE single points on 2 structures in our DFT code, with a search for lower electronic states (109 atoms): 429 s on 32 vCPUs (AMD EPYC).", "r²SCAN+rVV10 force constants by finite differences in our DFT code, 3 runs (109 atoms): 2,549 to 3,306 s each on 32 vCPUs (AMD EPYC)."]}